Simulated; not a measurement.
{"formula": "La3In2Sn", "space_group": "P-3m1", "property": "electric field gradients and quadrupole couplings", "method": {"name": "r²SCAN", "program": "dft", "known_error": "In our tests on 74 crystals, 83 quadrupole couplings of various elements lay typically 10% from the measured ones, and within 25% four times in five, though small ones can be far off."}, "notes": ["The gradients are for atoms at rest. Vzz is the tensor's principal value of largest size. A coupling is the size of eQVzz/h, for the isotope's tabulated quadrupole moment Q (Stone, IAEA, INDC(NDS)-0833, 2021). A site's number counts its element's sites in the structure's order.", "Spin–orbit coupling is left out, which can move the gradients at and beside In and Sn. In our tests it moved some heavy elements' by next to nothing, and Bi's in Bi₂Se₃ by over half."], "caution": "Some of these results are doubtful; see the notes after them.", "values": {"sites": {"La1": {"Vzz_1e21_V_per_m2": 0.02}, "La2": {"Vzz_1e21_V_per_m2": -0.98, "asymmetry": 0.0, "isotope": "139La", "quadrupole_coupling_size_MHz": 4.88, "highest_NQR_line_MHz": 1.05}, "In": {"Vzz_1e21_V_per_m2": -3.52, "asymmetry": 0.0, "Vzz_axis": "along c (towards a neighbouring La)", "isotope": "115In", "quadrupole_coupling_size_MHz": 65.7, "highest_NQR_line_MHz": 10.9}, "Sn": {"Vzz_1e21_V_per_m2": 8.77, "asymmetry": 0.0}}}, "structure": {"cell": {"a": 5.587, "c": 6.883}, "sites": [["La", "1a", 0, 0, 0], ["La", "2d", "1/3", "2/3", 0.3612], ["In", "2d", "1/3", "2/3", 0.8609], ["Sn", "1b", 0, 0, 0.5]], "relaxed_in": "r²SCAN", "starting_structure": "a calculated one from the Alexandria database"}, "ground_state": {"method": "r²SCAN", "program": "dft", "energy_above_hull_meV_per_atom": 74, "magnetic_order": "none"}, "notes_on_the_results": {"notes": ["By Löwdin's projections, In's p orbital along the axis of Vzz holds 0.74 electrons, and the two across it 0.69 each on average. These counts move charge from anions to cations, so they compare only between sites with like neighbours, and to about 0.03 electron. In our tests an imbalance of under 0.2 electron followed the gradient poorly.", "At La1, La2 and Sn, a coarser mesh of k-points may change the gradient by up to a quarter, or by 0.04 × 10²¹ V/m² where it is small.", "At La1 the asymmetry comes out as 0.00, and 139La's coupling and highest NQR line as 0.108 and 0.023 MHz. Only Vzz is given as a value, and it shows only that the gradient is near zero, since in a metal so small a one may be mostly the k-mesh's noise."]}, "run_times": {"this_property": ["r²SCAN single point with electric field gradients (6 atoms, 2,304 k-points): 13 s on 16 vCPUs (AMD EPYC).", "r²SCAN single point with electric field gradients (6 atoms, 1,152 k-points): 20 s on 4 vCPUs (AMD EPYC).", "r²SCAN single point (6 atoms, 525 k-points): 19 s on 4 vCPUs (AMD EPYC).", "Together these used 6.1 vCPU-minutes."]}}